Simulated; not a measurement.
{"formula": "Pu3SeI7", "space_group": "P3m1", "property": "orbital make-up of the electronic states", "method": {"name": "r²SCAN+rVV10, with Löwdin's projections of the states", "program": "our DFT code", "known_error": "In our tests on 61 crystals, our DFT code and VASP agreed within 0.05 eV on a centre and 1 point on a share nine times in ten, but another choice of orbitals often changes a share by 10 to 60% of itself, and typically moves a centre by 0.1 eV, or by 0.3 for an early metal's d and 0.7 for a metal's p."}, "notes": ["Our DFT code projects the states on free atoms' orbitals, made orthogonal by Löwdin's method, and our own script averages over energy, so counts and shares are approximate.", "A shell's centre is the mean energy of the middle 80% of its filled states, over all its element's atoms, and its marks are the means around their 10% and 90% points. Its count includes its share of the bonds, so a formally empty shell has one too.", "Energies are from the valence-band top, and states are counted down to −12 eV, or −17 for Pu 6d, Se 4p and I 5p. A shell may have gaps between its marks, so its centre is a mean and needn't be a level. Weight in a distant band can pull a mark far out, and the centre too.", "In reality the 5f states of Pu are much changed by spin–orbit coupling and by correlation, which are left out, so their figures are only a rough guide.", "The shares of the highest filled and the lowest empty state are means over any states that are degenerate with them. Those within 0.3 eV can differ, since a flatter band nearby can outweigh that state.", "The rest of the states lies in shells that aren't named, such as most elements' outer s, or in no orbital, as between the atoms. Most metals' empty p shells aren't projected on, so their neighbours' counts and shares take in part of that weight.", "The d shell of Pu is wide enough to take in part of the neighbours' states, so its weight in the filled states can be too high.", "These states are calculated without spin–orbit coupling, which would split I 5p and Se 4p.", "The remaining notes are on the crystal's structure and ground state.", "A partly filled 5f shell has several states in r²SCAN, and a calculation can end in one that is up to 0.1 eV per atom above the lowest, with another gap and another ranking of the magnetic orders.", "r²SCAN puts the filled 5f levels of plutonium too high and the empty ones too low, so the real gap may be much wider than r²SCAN's, as it was by 1.5 to 2 eV in our tests of three dioxides.", "With spin–orbit coupling a gap in r²SCAN+rVV10 is usually too narrow, so it needn't be nearer the real one than the gap without.", "r²SCAN+rVV10 can choose the wrong magnetic order, or give one to a crystal that really has none."], "caution": "The crystal's structure or ground state is in some doubt; see the notes after the results.", "structure": {"cell": {"a": 8.822, "c": 6.857}, "sites": [["Pu", "3d", 0.1599, 0.8401, 0], ["Se", "1a", 0, 0, 0.2073], ["I", "1b", "1/3", "2/3", 0.7323], ["I", "3d", 0.5, 0.5, 0.2472], ["I", "3d", 0.8346, 0.1654, 0.7313]], "relaxed_in": "r²SCAN+rVV10", "starting_structure": "a calculated one from the Alexandria database"}, "values": {"filled_shells": {"Pu 6d": {"electrons_per_atom": 2.0, "centre_eV": null, "lower_mark_eV": null, "upper_mark_eV": -1.6}, "Pu 5f": {"electrons_per_atom": 5.3, "centre_eV": -0.6, "lower_mark_eV": -1.8, "upper_mark_eV": 0.0}, "Se 4p": {"electrons_per_atom": 4.4, "centre_eV": -1.84, "lower_mark_eV": -3.0, "upper_mark_eV": -1.0}, "I 5p": {"electrons_per_atom": 5.1, "centre_eV": -2.21, "lower_mark_eV": -3.4, "upper_mark_eV": -1.2}}, "shares_within_0.3_eV_of_the_valence_band_top_percent": {"Pu 5f": 90, "I 5p": 8, "Se 4p": 1, "Pu 6d": 1, "the rest": 1}, "shares_within_0.3_eV_of_the_conduction_band_bottom_percent": {"Pu 5f": 89, "I 5p": 7, "Pu 6d": 2, "Se 4p": 1, "the rest": 1}, "shares_of_the_highest_filled_state_percent": {"Pu 5f": 85, "I 5p": 9, "Se 4p": 4, "Pu 6d": 1, "the rest": 1}, "shares_of_the_lowest_empty_state_percent": {"Pu 5f": 94, "I 5p": 3, "Pu 6d": 2, "the rest": 1}, "other_spins_edge_below_the_valence_band_top_eV": 0.98, "other_spins_edge_above_the_conduction_band_bottom_eV": 1.71, "top_and_bottom_have_opposite_spins": false}, "ground_state": {"method": "r²SCAN+rVV10", "program": "our DFT code", "energy_above_hull_meV_per_atom": 45, "magnetic_order": "ferromagnetic", "kind_of_order_is_decided_in_this_method": false}, "notes_on_the_results": {"notes": ["Part of Pu 6d lies far down, among the s bands, which pull its lower mark down to −12.2 eV, and can pull its centre too, which comes out at −3.98 eV, so neither is given as a value.", "The remaining notes are on the crystal's structure and ground state.", "The ground state's moments on plutonium are the spins alone, without the orbital moments that spin–orbit coupling brings. The real moments on plutonium, and their order, may be quite different, or they may vanish.", "The magnetic order is undecided, since the lowest states are too close to rank with confidence."]}, "run_times": {"this_property": ["Our DFT code, r²SCAN+rVV10 single point with density of states (11 atoms, 80 k-points, 8×8×8 k-mesh for the density of states, spin-polarised): 4.1 min on 16 vCPUs (Intel Xeon)."]}}